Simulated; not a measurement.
{"formula": "Mn2NiPt9", "space_group": "P4/mmm", "property": "orbital make-up of the electronic states", "method": {"name": "r²SCAN, with Löwdin's projections of the states", "program": "our DFT code", "known_error": "In our tests on 61 crystals, our DFT code and VASP agreed within 0.05 eV on a centre and 1 point on a share nine times in ten, but another choice of orbitals often changes a share by 10 to 60% of itself, and typically moves a centre by 0.1 eV, or by 0.3 for an early metal's d and 0.7 for a metal's p."}, "notes": ["Our DFT code projects the states on free atoms' orbitals, made orthogonal by Löwdin's method, and our own script averages over energy, so counts and shares are approximate.", "A shell's centre is the mean energy of the middle 80% of its filled states, over all its element's atoms, and its marks are the means around their 10% and 90% points. Its count includes its share of the bonds, so a formally empty shell has one too.", "Energies are from the Fermi level, and states are counted down to −12 eV. A shell may have gaps between its marks, so its centre is a mean and needn't be a level. Weight in a distant band can pull a mark far out, and the centre too.", "Densities of states are of both spins, and are converged to about 5%, except beside narrow peaks and in dips. Those at the Fermi level are averaged over about 0.1 eV, so beside a steep edge they take in its tail.", "The rest of the states lies in shells that aren't named, such as most elements' outer s, or in no orbital, as between the atoms. Most metals' empty p shells aren't projected on, so their neighbours' counts and shares take in part of that weight.", "These states are calculated without spin–orbit coupling, which would split Pt 5d.", "The remaining notes are on the crystal's structure and ground state.", "r²SCAN can give a metal moments that are too large, or that the real one lacks, and can choose the wrong order."], "structure": {"cell": {"a": 3.894, "c": 11.682}, "sites": [["Mn", "2g", 0, 0, 0.3313], ["Ni", "1a", 0, 0, 0], ["Pt", "1c", 0.5, 0.5, 0], ["Pt", "2e", 0, 0.5, 0.5], ["Pt", "2h", 0.5, 0.5, 0.332], ["Pt", "4i", 0, 0.5, 0.1642]], "relaxed_in": "r²SCAN", "starting_structure": "a calculated one from the Alexandria database"}, "values": {"filled_shells": {"Mn 3d": {"electrons_per_atom": 5.5, "centre_eV": -2.88, "lower_mark_eV": -5.3, "upper_mark_eV": -0.9}, "Ni 3d": {"electrons_per_atom": 8.7, "centre_eV": -1.91, "lower_mark_eV": -4.1, "upper_mark_eV": -0.4}, "Pt 5d": {"electrons_per_atom": 9.0, "centre_eV": -3.51, "lower_mark_eV": -6.0, "upper_mark_eV": -0.9}}, "states_at_the_fermi_level_per_eV_per_atom": 0.9, "mean_states_per_eV_per_atom_in_ranges_from_the_fermi_level": {"−1.5 to 0 eV": 1.19, "−0.3 to 0 eV": 0.83, "0 to 0.3 eV": 0.83, "0 to 1.5 eV": 0.44}, "shares_at_the_fermi_level_percent": {"Pt 5d": 69, "Ni 3d": 16, "Mn 3d": 4, "the rest": 11}, "states_at_the_fermi_level_per_eV_per_atom_of_its_element": {"Mn 3d": 0.23, "Ni 3d": 1.73, "Pt 5d": 0.83}}, "ground_state": {"method": "r²SCAN", "program": "our DFT code", "energy_above_hull_meV_per_atom": 10, "magnetic_order": "ferromagnetic"}, "notes_on_the_results": {"notes": ["Within 1.5 eV of the Fermi level the density of states, per eV and atom and averaged over about 0.1 eV, is highest (1.63) at −0.85 eV. Within 1.5 eV of the Fermi level it is lowest (0.12) at the upper end of that range."]}, "run_times": {"this_property": ["Our DFT code, r²SCAN single point with density of states (12 atoms, 243 k-points, 1,734-point k-mesh for the density of states, spin-polarised): 69 s on 16 vCPUs (AMD EPYC)."]}}